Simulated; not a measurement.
{"formula": "CaTe", "space_group": "Pm-3m", "property": "Bader charges", "method": {"name": "r²SCAN+rVV10, with Bader's analysis of the density", "program": "our DFT code", "known_error": "In our tests on over 100 crystals, our DFT code's and VASP's mean charges of an element differed by 0.01 e in the median, and by about 0.3 e at most, in perchlorates, where our DFT code's match a calculation with all the electrons."}, "notes": ["A Bader charge is not an oxidation state: in a salt it's usually smaller, and in an alloy it also counts how the atoms share the space.", "Our own script averages the atoms' charges, and gives any maximum of the density on a bond between two like atoms of a non-metal or metalloid to those atoms.", "The values leave out spin–orbit coupling.", "The remaining notes are on the crystal's structure and ground state.", "A real form can lie above another if it is made at high pressure or temperature. DFT can also misrank two forms, as r²SCAN puts rutile above anatase, and hcp Co above bcc.", "The ground state's two gaps alone don't show whether spin–orbit coupling has inverted the bands."], "caution": "The crystal's structure or ground state is in some doubt; see the notes after the results.", "values": {"mean_charges_e": {"Ca": 1.47, "Te": -1.47}, "mean_basin_volumes_Å3": {"Ca": 15.3, "Te": 43.9}}, "structure": {"cell": {"a": 3.897}, "sites": [["Ca", "1a", 0, 0, 0], ["Te", "1b", 0.5, 0.5, 0.5]], "relaxed_in": "r²SCAN+rVV10", "starting_structure": "a calculated one from the Materials Project"}, "ground_state": {"method": "r²SCAN+rVV10", "program": "our DFT code", "energy_above_hull_meV_per_atom": 348, "magnetic_order": "none"}, "notes_on_the_results": {"notes": ["The remaining notes are on the crystal's structure and ground state.", "The crystal lies 348 meV per atom above another structure of this formula, a measured one (COD 9008608) in space group Fm-3m.", "In r²SCAN+rVV10, a gap as narrow as this crystal's is often half the real one, or less."]}, "run_times": {"this_property": ["Our DFT code, r²SCAN+rVV10 single point with Bader charges (2 atoms, 686 k-points): 4 s on 4 vCPUs (AMD EPYC)."]}}